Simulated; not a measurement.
{"formula": "Zn2SnTe4", "space_group": "P-42m", "property": "Seebeck coefficient against doping and temperature", "of": {"carriers": "electrons"}, "method": {"name": "Boltzmann equation at a constant relaxation time, on HSE06's bands with spin–orbit coupling, as our own script fitted them to its levels and r²SCAN's", "program": "The DFT code and BoltzTraP2 26.3.1", "known_error": "In our tests on five undoped semimetals at 300 K, it had the wrong sign in two, and missed the measured coefficients by 8 to 79 μV/K, while it gave another, Fe₂VAl, a false gap of about 1 eV. In later tests with the DFT code on ScAs and WSi₂, whose bands overlap by over 1 eV, it had the right signs, and missed their small coefficients by up to 7 μV/K. In our tests on 16 doped crystals with gaps under 1 eV in r²SCAN, it missed 66 measured coefficients by 20 μV/K in the median, and nine in ten by under 70."}, "notes": ["BoltzTraP2 interpolated the bands from 150 k-points that symmetry leaves distinct, and misses further points near the edges by about 2 meV.", "The undoped values hang on the gap, and the coefficient above all on the assumption that electrons and holes have the same relaxation time. At 300 K they hold only for a perfect crystal, since a real one's defects can outnumber so few carriers.", "Each mass is that of one parabolic band with as many electrons and the same conductivity or Seebeck coefficient. Those are of the electrons alone, and count the undoped crystal's own among them.", "The values without an axis are for grains of all orientations side by side.", "While one sign of carrier conducts, the coefficient depends on how the relaxation time changes with energy, and not on its length. The second set of values has scattering in proportion to the density of states, which in doped crystals missed measurements by more, nearly always falling short, and sometimes had the wrong sign.", "Doping only moves the Fermi level in the static crystal's bands, which is crude at 10²¹ per cm³. Phonon drag and polarons are left out, and whether the crystal can be so doped or so heated isn't calculated."], "caution": "Some of these results are doubtful; see the notes after them.", "structure": {"cell": {"a": 6.055, "c": 6.008}, "sites": [["Zn", "2e", 0.5, 0, 0], ["Sn", "1b", 0.5, 0.5, 0.5], ["Te", "4n", 0.2241, 0.2241, 0.257]], "relaxed_in": "r²SCAN+rVV10", "starting_structure": "a calculated one from the Alexandria database"}, "values": {"net_doping_per_cm3": [1e+18, 1e+19, 1e+20, 1e+21], "seebeck_coefficient_microvolt_per_K": {"300 K": [-260, -128, -43, null], "600 K": [-184, -205, -84, null], "900 K": [-118, -181, -121, null]}, "seebeck_coefficient_with_scattering_by_density_of_states_microvolt_per_K": {"300 K": [-162, -48, -15, null], "600 K": [-178, -114, -34, null], "900 K": [-150, -138, -55, null]}, "seebeck_coefficient_by_axis_microvolt_per_K": {"a": {"300 K": [-273, -133, -43, null], "600 K": [-203, -211, -85, null], "900 K": [-127, -187, -121, null]}, "c": {"300 K": [-238, -117, -43, null], "600 K": [-150, -194, -84, null], "900 K": [-98, -167, -120, null]}}, "conductivity_over_relaxation_time_1e18_per_ohm_m_s": {"300 K": [0.2, 1.6, 12, null], "600 K": [0.42, 1.5, 11, null], "900 K": [1.4, 2.0, 11, null]}, "conductivity_over_relaxation_time_by_axis_1e18_per_ohm_m_s": {"a": {"300 K": [0.18, 1.6, 12, null], "600 K": [0.41, 1.5, 12, null], "900 K": [1.4, 2.0, 11, null]}, "c": {"300 K": [0.23, 1.6, 11, null], "600 K": [0.45, 1.4, 10, null], "900 K": [1.4, 1.9, 9.9, null]}}, "undoped_seebeck_coefficient_microvolt_per_K": {"300 K": -157, "600 K": -130, "900 K": -105}, "undoped_seebeck_coefficient_with_scattering_by_density_of_states_microvolt_per_K": {"300 K": -276, "600 K": -178, "900 K": -150}, "undoped_seebeck_coefficient_by_axis_microvolt_per_K": {"a": {"300 K": -240, "600 K": -152, "900 K": -115}, "c": {"300 K": -60, "600 K": -91, "900 K": -86}}, "undoped_conductivity_over_relaxation_time_1e18_per_ohm_m_s": {"300 K": 0.018, "600 K": 0.36, "900 K": 1.4}, "undoped_conductivity_over_relaxation_time_by_axis_1e18_per_ohm_m_s": {"a": {"300 K": 0.015, "600 K": 0.35, "900 K": 1.4}, "c": {"300 K": 0.026, "600 K": 0.4, "900 K": 1.4}}, "undoped_carriers_of_each_sign_per_cm3": {"300 K": 6.2e+16, "600 K": 1.7e+18, "900 K": 7.8e+18}, "fermi_level_above_the_conduction_band_bottom_eV": {"300 K": [0.0, 0.09, 0.29, null], "600 K": [-0.04, 0.05, 0.27, null], "900 K": [-0.03, 0.02, 0.25, null]}, "conductivity_mass_in_electron_masses": {"300 K": [0.14, 0.18, 0.24, null], "600 K": [0.18, 0.2, 0.25, null], "900 K": [0.22, 0.22, 0.26, null]}, "seebeck_mass_in_electron_masses": {"300 K": [0.16, 0.23, 0.31, null], "600 K": [0.23, 0.25, 0.32, null], "900 K": [0.28, 0.28, 0.33, null]}, "highest_power_factor_over_relaxation_time_1e10_W_per_m_K2_s": {"300 K": 2.7, "600 K": 8.3, "900 K": 16}, "doping_at_that_power_factor_per_cm3": {"300 K": 2e+19, "600 K": 5e+19, "900 K": 1e+20}, "seebeck_coefficient_at_that_power_factor_microvolt_per_K": {"300 K": -98, "600 K": -116, "900 K": -113}, "with_a_coefficient_of_at_least_100_microvolt_per_K": {"highest_power_factor_over_relaxation_time_1e10_W_per_m_K2_s": {"300 K": 2.7}, "doping_at_that_power_factor_per_cm3": {"300 K": 2e+19}, "seebeck_coefficient_at_that_power_factor_microvolt_per_K": {"300 K": -102}}, "gap_of_these_bands_eV": 0.19}, "ground_state": {"method": "r²SCAN+rVV10", "program": "dft", "energy_above_hull_meV_per_atom": 30, "magnetic_order": "none"}, "notes_on_the_results": {"notes": ["The bands are r²SCAN's, corrected by a fit to HSE06's own levels at 48 k-points. Near the edges the fit misses a point that is left out of it by about 9 meV, on average.", "The bands have a gap of 0.19 eV, against a gap of 0.04 eV in r²SCAN with spin–orbit coupling.", "Within 0.3 eV of their bottom, the conduction bands have minima at Γ (one valley) and at A (one valley, 0.07 eV higher). Valleys with a barrier of under 15 meV between them count as one.", "If the real crystal has a gap, even HSE06 may leave it too narrow or closed, since the structure was relaxed without one, which can move the bonds that set it.", "The undoped crystal's own electrons and holes change the coefficient by 10 μV/K or more up to 10¹⁸ per cm³ at 600 K and up to 10¹⁹ at 900 K, and the second set's often at heavier doping and lower temperature too. Those values hang on the gap, and on giving electrons and holes the same relaxation time.", "A null Seebeck coefficient at one doping is where the Fermi level would lie over 0.5 eV beyond the gap, which wasn't calculated.", "The highest power factor is sought among the dopings of 10¹⁷ to 10²¹ per cm³ that give the coefficient the carriers' own sign, and leave the Fermi level within 0.5 eV of the gap. At 300 K its coefficient is under 100 μV/K in size, so the carriers' own conduction of heat would leave a poor thermoelectric.", "The remaining notes are on the crystal's structure and ground state.", "The ground state's bands, in r²SCAN+rVV10, touch or overlap only slightly, and that functional can close a real gap."]}, "run_times": {"this_property": ["r²SCAN single point, 2 runs (7 atoms): 8 s (48 k-points) and 23 s (392 k-points) on 4 vCPUs (Intel Xeon).", "r²SCAN single point with band energies, 2 runs (7 atoms, 200 k-points): 12 s (bands at 3 k-points) and 35 s (bands at 113 k-points) on 4 vCPUs (Intel Xeon).", "r²SCAN single point with band energies (7 atoms, 200 k-points, bands at 333 k-points): 13 s on 16 vCPUs (Intel Xeon).", "r²SCAN+SOC single point with band energies, 5 runs (7 atoms, 250 k-points): from 13 s (bands at 6 k-points) to 54 s (bands at 119 k-points) on 16 vCPUs (Intel Xeon), summing to 2.4 min.", "Gaussian-process model of a hybrid's correction to the bands, 4 runs: 2 to 3 s each on 4 vCPUs (Intel Xeon), summing to 10 s.", "HSE06+SOC single point with band energies, 3 runs (7 atoms, 3×3×3 k-mesh, light settings): from 2.4 min (bands at 12 k-points) to 4.6 min (bands at 18 k-points) on 16 vCPUs (Intel Xeon), summing to 9.4 min.", "BoltzTraP2, band interpolation and Boltzmann transport (7 atoms, 10 bands, 150 irreducible k-points): 12 s on 4 vCPUs (Intel Xeon).", "BoltzTraP2, band interpolation and search for valleys (7 atoms, 10 bands, 150 irreducible k-points): 11 s on 4 vCPUs (Intel Xeon).", "Together these used 3.3 vCPU-hours."]}}